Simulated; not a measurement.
{"formula": "CsPbBiCl6", "space_group": "P312", "property": "spin–orbit splittings at the band edges", "method": {"name": "r²SCAN with spin–orbit coupling", "program": "dft", "known_error": "In our tests on 11 semiconductors with no atom heavier than tellurium, r²SCAN's split-off energies were typically 5% under the measured ones (in Carrier and Wei, arXiv:cond-mat/0403409), while its gaps are usually too narrow, and its spin splittings have had only one test against measurement (Sakano et al., arXiv:1205.3005)."}, "notes": ["The bands, and so the gap, were made self-consistent with spin–orbit coupling, with no atom moved.", "Coordinates of k are in the reciprocal axes of the conventional cell.", "The remaining notes are on the crystal's structure and ground state.", "Without spin–orbit coupling, the gap in r²SCAN+rVV10 of a compound of Pb, Bi or Po can be far wider than the real one, as it is in PbTe and Bi₂Te₃.", "With spin–orbit coupling a gap in r²SCAN+rVV10 is usually too narrow, so it needn't be nearer the real one than the gap without."], "values": {"r²SCAN_gap_without_the_coupling_eV": 3.96, "r²SCAN_gap_with_the_coupling_eV": 3.05, "valence_top_at": "near k = (0.17, 0.17, 0.46)", "conduction_bottom_at": "near k = (0.04, 0, 0.5)", "valence_spin_splitting_meV": 4, "conduction_spin_splitting_meV": 18, "conduction_spin_splitting_coefficient_α_eV_Å": 0.21}, "structure": {"cell": {"a": 7.367, "c": 7.149}, "sites": [["Cs", "1a", 0, 0, 0], ["Pb", "1d", "1/3", "2/3", 0.5], ["Bi", "1f", "2/3", "1/3", 0.5], ["Cl", "6l", 0.3898, 0.0172, 0.7251]], "relaxed_in": "r²SCAN+rVV10", "starting_structure": "a calculated one from the Alexandria database"}, "ground_state": {"method": "r²SCAN+rVV10", "program": "dft", "energy_above_hull_meV_per_atom": 67, "magnetic_order": "none"}, "notes_on_the_results": {"notes": ["Without the coupling, neither edge is a threefold level that lies clear of the other bands, so no split-off energy is given.", "Spins at the valence edge: the band's two branches lie 4.5 meV apart. The edge is a valley away from the k-points at which time reversal makes them meet, so it has no linear coefficient.", "Spins at the conduction edge: the band's two branches lie 18 meV apart. The edge lies 0.041 Å⁻¹ from A, where time reversal makes them meet, and 3.4 meV lower than the band there. Near A they part by 2αk, with a linear coefficient α of 0.21 eV Å across [0 0 1] and 0.11 along it. The spins point towards the point or away from it, in a radial pattern. Their component along any one axis makes up at most 50% of their squared length, with each direction of k weighted by its splitting squared. But the spin–orbit field that splits the branches keeps less to one axis than the spins do, since they follow it more fully along some axes than along others. The field's share, which is the largest α² over the sum of α² along α's three principal axes, is 44%, and counts as the overall share. Rashba's pattern makes up 0% of the spins' squared length, with the same weights."]}, "run_times": {"this_property": ["r²SCAN single point, 2 runs (9 atoms): 8 s (36 k-points) and 12 s (150 k-points) on 4 vCPUs (AMD EPYC).", "r²SCAN single point with band energies, 2 runs (9 atoms, 36 k-points): 11 s (bands at 12 k-points) and 25 s (bands at 34 k-points) on 4 vCPUs.", "r²SCAN+SOC single point with band energies (9 atoms, 36 k-points, with a search for the band edges over many further k-points): 17 s on 16 vCPUs (AMD EPYC).", "Together these used 8.3 vCPU-minutes."]}}